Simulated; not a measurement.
{"formula": "BaMgGa2Al", "space_group": "I-4m2", "property": "electric field gradients and quadrupole couplings", "method": {"name": "r²SCAN", "program": "dft", "known_error": "In our tests on 74 crystals, 83 quadrupole couplings of various elements lay typically 10% from the measured ones, and within 25% four times in five, though small ones can be far off."}, "notes": ["The gradients are for atoms at rest. Vzz is the tensor's principal value of largest size. A coupling is the size of eQVzz/h, for the isotope's tabulated quadrupole moment Q (Stone, IAEA, INDC(NDS)-0833, 2021)."], "caution": "Some of these results are doubtful; see the notes after them.", "structure": {"cell": {"a": 4.546, "c": 11.557}, "sites": [["Ba", "2a", 0, 0, 0], ["Mg", "2c", 0, 0.5, 0.25], ["Ga", "4e", 0, 0, 0.3851], ["Al", "2d", 0, 0.5, 0.75]], "relaxed_in": "r²SCAN", "starting_structure": "a calculated one from the Open Quantum Materials Database"}, "values": {"sites": {"Ba": {"Vzz_1e21_V_per_m2": 5.61, "asymmetry": 0.0, "isotope": "137Ba", "quadrupole_coupling_size_MHz": 32.0, "highest_NQR_line_MHz": 16.0}, "Mg": {"Vzz_1e21_V_per_m2": -1.09, "asymmetry": 0.0, "isotope": "25Mg", "quadrupole_coupling_size_MHz": 5.27, "highest_NQR_line_MHz": 1.58}, "Ga": {"Vzz_1e21_V_per_m2": -2.3, "asymmetry": 0.05, "isotope": "69Ga", "quadrupole_coupling_size_MHz": 9.51, "highest_NQR_line_MHz": 4.76}, "Al": {"Vzz_1e21_V_per_m2": -0.91, "asymmetry": 0.0, "Vzz_axis": "along c", "isotope": "27Al", "quadrupole_coupling_size_MHz": 3.24, "highest_NQR_line_MHz": 0.971}}}, "ground_state": {"method": "r²SCAN", "program": "dft", "energy_above_hull_meV_per_atom": 0, "magnetic_order": "none"}, "notes_on_the_results": {"notes": ["By Löwdin's projections, Al's p orbital along the axis of Vzz holds 0.73 electrons, and the two across it 0.75 each on average. These counts move charge from anions to cations, so they compare only between sites with like neighbours, and to about 0.03 electron. In our tests an imbalance of under 0.2 electron followed the gradient poorly.", "At Ba, Mg and Ga, a coarser mesh of k-points may change the gradient by up to a quarter, or by 0.04 × 10²¹ V/m² where it is small."]}, "run_times": {"this_property": ["r²SCAN single point with electric field gradients (5 atoms, 3,888 k-points): 13 s on 16 vCPUs (AMD EPYC).", "r²SCAN single point with electric field gradients (5 atoms, 1,600 k-points): 22 s on 4 vCPUs (AMD EPYC).", "r²SCAN single point (5 atoms, 864 k-points): 21 s on 4 vCPUs (AMD EPYC).", "Together these used 6.3 vCPU-minutes."]}}